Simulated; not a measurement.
{"formula": "Eu2MnH6", "space_group": "Fm-3m", "property": "relaxed structure and formation energy", "method": {"name": "r²SCAN", "program": "dft", "known_error": "On compounds other than oxides and halides in our tests, it missed measured formation enthalpies by 0.06 eV per atom and volumes by 1.6% on average. Its competing phases and elements may have used any of our builds. Put on one zero, their energies agreed within 0.13 meV per atom in nine of ten, but about one magnetic run in fifty ended in another state."}, "notes": ["A learned potential took the relaxation's first steps, and DFT finished it. No distortion of lower symmetry was looked for, except any that an order of spins or orbitals brings, so the crystal may be unstable against one.", "The hull is built from a list of measured and predicted phases of these elements, in the same method. Most of those were relaxed by a learned potential and then loosely by DFT, which in a few left the potential's cell as it was.", "In our tests the cohesive energies of 22 transition metals missed by 0.4 eV per atom on average, and a compound carries its elements' errors in proportion.", "The formation energy leaves out zero-point energy, which matters with so much hydrogen.", "Our list of phases has no other structure of this formula, so none was compared.", "r²SCAN can make the volume of a compound of divalent Eu 5% too small.", "Its gap is called direct or indirect in the zone of the magnetic cell, which is twice as large as the crystal's primitive cell and folds its bands. r²SCAN puts europium's filled 4f states too high, so the real gap may be much wider than r²SCAN's.", "r²SCAN can choose the wrong magnetic order, or give one to a crystal that really has none."], "values": {"formation_energy_eV_per_atom": -0.529, "energy_above_hull_meV_per_atom": 0, "cohesive_energy_eV_per_atom": 2.93, "band_gap_eV": 0.18, "gap_is_direct": true, "least_direct_gap_eV": 0.18, "density_g_per_cm3": 6.24, "volume_Å3_per_atom": 10.79, "magnetic_order": "antiferromagnetic", "kind_of_order_is_decided_in_this_method": true, "net_moment_μB_per_formula_unit": 0.0, "dimensions_of_bonding": 3, "is_polar": false, "nearest_neighbours_Å": {"Mn–H": 1.67, "Eu–H": 2.58}, "neighbours": {"Eu": "12 H at 2.58 Å, 4 Mn at 3.16 Å and 6 Eu at 3.65 Å [EuH₁₂ cuboctahedron]", "Mn": "6 H at 1.67 Å and 8 Eu at 3.16 Å [MnH₆ octahedron]", "H": "1 Mn at 1.67 Å and 4 Eu at 2.58 Å"}, "lowest_mixture_of_other_formulas": [{"formula": "EuMnH5", "space_group": "Pnma", "share_of_atoms": 0.518, "formation_energy_eV_per_atom": -0.364, "structure_is_by_analogy": true}, {"formula": "EuH2", "space_group": "Pnma", "share_of_atoms": 0.444, "formation_energy_eV_per_atom": -0.683, "structure_is_from": "the Materials Project"}, {"formula": "Mn", "share_of_atoms": 0.037}], "energy_above_that_mixture_meV_per_atom": -37}, "structure": {"cell": {"a": 7.296}, "sites": [["Eu", "8c", 0.25, 0.25, 0.25], ["Mn", "4a", 0, 0, 0], ["H", "24e", 0.2288, 0, 0]], "relaxed_in": "r²SCAN", "before_relaxation": {"source": "a calculated one, made by putting other elements into a structure from the Materials Project or the Crystallography Open Database and relaxing it with the learned potential PET-OMat", "space_group": "Fm-3m", "cell": {"a": 7.246}, "sites": [["Eu", "8c", 0.25, 0.25, 0.25], ["Mn", "4a", 0, 0, 0], ["H", "24e", 0.23, 0, 0]]}}, "notes_on_the_results": {"notes": ["Through its 12 H, Eu shares faces with 6 Eu and 4 Mn, and corners with 12 Eu. Through its 6 H, Mn shares faces with 8 Eu.", "The formation energy is relative to distorted bcc Eu (antiferromagnetic in r²SCAN), antiferromagnetic δ-Mn (lower in r²SCAN than its usual form) and H₂ molecules.", "The relaxed crystal is itself among the listed phases, one built by analogy with a form of Eu₂FeH₆.", "In its magnetic order, a distortion strains the crystal by up to 0.3% and shifts atoms by up to 0.02 Å, which is averaged out in the structure that is given. Before that averaging, Eu has 12 H (3 at 2.56, 6 at 2.58 and 3 at 2.61 Å)."]}, "run_times": {"relaxation_and_ground_state": ["The learned potential PET-OMat, first guess at the structure, which DFT may not use (9 atoms): 6 s on 4 vCPUs (Intel Xeon).", "r²SCAN single point, 10 runs (spin-polarised): from 4 s (9 atoms, 7×7×7 k-mesh, light settings) to 40 s (9 atoms, 1,024 k-points) on 4 vCPUs, summing to 3.6 min.", "r²SCAN relaxation (9 atoms, 432 k-points, spin-polarised, 5 steps): 69 s on 4 vCPUs (Intel Xeon Platinum 8488C).", "r²SCAN single point, 9 runs (spin-polarised): from 5 s (9 atoms, 7×7×7 k-mesh, light settings) to 52 s (18 atoms, 256 k-points, light settings) on 4 vCPUs, summing to 3.1 min.", "r²SCAN relaxation (18 atoms, 108 k-points, spin-polarised, 6 steps): 16 s on 4 vCPUs (AMD EPYC 9R45).", "r²SCAN single point with band energies (18 atoms, 512 k-points, bands at 90 k-points, spin-polarised): 18 s on 16 vCPUs (AMD EPYC).", "r²SCAN single point with band energies (18 atoms, 512 k-points, bands at 31 k-points, spin-polarised): 85 s on 4 vCPUs (Intel Xeon).", "Together these used 43 vCPU-minutes."]}}